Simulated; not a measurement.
{"formula": "C12H10I3N2Sb", "space_group": "P-1", "property": "spin–orbit splittings at the band edges", "method": {"name": "r²SCAN with spin–orbit coupling", "program": "dft", "known_error": "In our tests on 11 semiconductors with no atom heavier than tellurium, r²SCAN's split-off energies were typically 5% under the measured ones (in Carrier and Wei, arXiv:cond-mat/0403409), while its gaps are usually too narrow, and its spin splittings have had only one test against measurement (Sakano et al., arXiv:1205.3005)."}, "notes": ["The bands, and so the gap, were made self-consistent with spin–orbit coupling, with no atom moved.", "The crystal has an inversion, which with time reversal keeps every level twofold, so no band's spins are split.", "Coordinates of k are in the reciprocal axes of the conventional cell.", "The remaining notes are on the crystal's structure and ground state.", "The gap in r²SCAN+rVV10 is typically 20 to 30% too narrow, by our tests.", "With spin–orbit coupling a gap in r²SCAN+rVV10 is usually too narrow, so it needn't be nearer the real one than the gap without."], "caution": "The crystal's structure or ground state is in some doubt; see the notes after the results.", "structure": {"cell": {"a": 8.898, "b": 9.587, "c": 10.65, "alpha": 67.35, "beta": 85.68, "gamma": 78.68}, "sites": [["N", "2i", 0.1113, 0.0924, 0.2318], ["N", "2i", 0.2176, 0.2657, 0.778], ["H", "2i", 0.0737, 0.7618, 0.7296], ["H", "2i", 0.0804, 0.4257, 0.2733], ["H", "2i", 0.0655, 0.3234, 0.914], ["H", "2i", 0.2092, 0.5112, 0.9351], ["H", "2i", 0.3094, 0.9591, 0.1961], ["H", "2i", 0.3197, 0.4918, 0.2762], ["H", "2i", 0.3818, 0.2227, 0.6434], ["H", "2i", 0.413, 0.659, 0.8565], ["H", "2i", 0.4782, 0.1379, 0.1881], ["H", "2i", 0.4599, 0.5995, 0.3449], ["C", "2i", 0.0485, 0.2216, 0.2508], ["C", "2i", 0.1349, 0.3263, 0.2511], ["C", "2i", 0.1713, 0.3448, 0.8581], ["C", "2i", 0.2518, 0.449, 0.8697], ["C", "2i", 0.2631, 0.0656, 0.2098], ["C", "2i", 0.293, 0.3007, 0.228], ["C", "2i", 0.3484, 0.2876, 0.7081], ["C", "2i", 0.3565, 0.1666, 0.2051], ["C", "2i", 0.3814, 0.4095, 0.2346], ["C", "2i", 0.3886, 0.4728, 0.7974], ["C", "2i", 0.4364, 0.3878, 0.7154], ["C", "2i", 0.4731, 0.5829, 0.8079], ["Sb", "2i", 0.0421, 0.0901, 0.7685], ["I", "2i", 0.1428, 0.6692, 0.4487], ["I", "2i", 0.2176, 0.8168, 0.0159], ["I", "2i", 0.2532, -0.0014, 0.591]], "relaxed_in": "r²SCAN+rVV10", "starting_structure": "a measured one from the Crystallography Open Database"}, "values": {"r²SCAN_gap_without_the_coupling_eV": 1.7, "r²SCAN_gap_with_the_coupling_eV": 1.59, "valence_top_at": "near k = (−0.29, 0.42, 0.33)", "conduction_bottom_at": "near k = (0.21, 0.08, −0.17)", "valence_spin_splitting_meV": 0, "valence_spin_splitting_coefficient_α_eV_Å": 0, "conduction_spin_splitting_meV": 0, "conduction_spin_splitting_coefficient_α_eV_Å": 0}, "ground_state": {"method": "r²SCAN+rVV10", "program": "dft", "energy_above_hull_meV_per_atom": 219, "magnetic_order": "none"}, "notes_on_the_results": {"notes": ["Without the coupling, neither edge is a threefold level that lies clear of the other bands, so no split-off energy is given.", "The remaining notes are on the crystal's structure and ground state.", "The ground state's band edges weren't searched for again with spin–orbit coupling, so its gap with that may be too wide."]}, "run_times": {"this_property": ["r²SCAN single point, 2 runs (56 atoms): 15 s (12 k-points) and 62 s (60 k-points) on 16 vCPUs.", "r²SCAN single point with band energies, 3 runs (56 atoms, 12 k-points): from 34 s (bands at 60 k-points) to 44 s (bands at 70 k-points) on 16 vCPUs, summing to 1.9 min.", "r²SCAN+SOC single point with band energies (56 atoms, 12 k-points, with a search for the band edges over many further k-points): 54 s on 16 vCPUs (AMD EPYC).", "Together these used 66 vCPU-minutes."]}}